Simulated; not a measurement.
{"formula": "CsLi2(OH)3", "space_group": "P2_1/m", "property": "lattice thermal conductivity", "of": {"temperature_K": 600}, "method": {"name": "the phonons' Boltzmann equation with three-phonon, four-phonon and isotope scattering, and wave-like tunnelling between branches, on forces from r²SCAN", "program": "The DFT code, phono3py 4.13 and FourPhonon 1.3, with our own scripts for the force constants", "known_error": "In our tests near 300 K, some in PBEsol, crystals that were too anharmonic for this method or had imaginary modes came out at 0.3 to 4 times the measured value."}, "notes": ["Wavevectors q are in the reciprocal axes of the conventional cell.", "The remaining notes are on the crystal's structure and ground state.", "The gap in r²SCAN is typically 20 to 30% too narrow, by our tests."], "caution": "Some of these results are doubtful; see the notes after them.", "values": {"conductivity_W_per_m_K": null}, "structure": {"cell": {"a": 6.353, "b": 5.291, "c": 6.32, "beta": 106.17}, "sites": [["Cs", "2e", 0.2253, 0.25, 0.3436], ["Li", "4f", 0.3155, 0.5036, 0.8497], ["O", "2e", 0.0906, 0.25, 0.8163], ["O", "2e", 0.5705, 0.25, 0.9022], ["O", "2e", 0.712, 0.25, 0.3818], ["H", "2e", -0.0314, 0.25, 0.878], ["H", "2e", 0.6157, 0.25, 0.7692], ["H", "2e", 0.8409, 0.25, 0.5067]], "relaxed_in": "r²SCAN", "starting_structure": "a measured one from the Crystallography Open Database"}, "ground_state": {"method": "r²SCAN", "program": "dft", "energy_above_hull_meV_per_atom": 0, "magnetic_order": "none"}, "notes_on_the_results": {"notes": ["The conductivity isn't settled, since in displacements as large as thermal motion's at 600 K the cubic forces are 38.9% of the harmonic ones, and we trust force constants of the lattice at rest only up to 30%. The fitted force constants give no imaginary phonon.", "Its phonons' widths are on average 68.3% of their frequencies, counting none as over 100%, where we trust this perturbation theory only up to 8%. Without four-phonon scattering, whose calculated rates are unsure once they are so high, the mean width would be 8.4%. The solution itself came to 1.85 W/(m K), as a mean over directions. That and the figures below may be far off, and count as no values. In our tests, crystals that were too anharmonic mostly came out at 0.4 to 0.9 times their measured conductivities, but CuI at 4 times. The force constants were fitted to the forces in 78 randomly displaced supercells, with Born charges found by perturbation theory with r²SCAN.", "By direction, the solution came to 2.42 W/(m K) along a, 0.74 along b and 2.72 along c, and its principal values are 0.74, 1.76 and 3.04. The lowest lies along b.", "The heat capacity is 2.98 MJ/(m³ K). In displacements as large as classical thermal motion's, the cubic forces are 39% of the harmonic ones. The strongest bonds set that figure, which says little of a loosely held atom. Over all the modes, most of which carry little heat, the phonons' widths are on average 68.3% of their frequencies, and would be 8.4% without four-phonon scattering. Four-phonon collisions make 73% of the scattering of those that carry the heat.", "Half of the heat is carried by phonons below 41 cm⁻¹, and nine tenths below 204, in a spectrum that reaches 3821 and whose widest gap runs from 865 to 3675. Half is carried by free paths of over 2.9 nm, in modes that hold 0.35% of the heat capacity. Half is carried by phonons that are faster than 2.2 km/s, and half by those that live longer than 1.4 ps. These medians follow whichever modes still carry the heat, so more scattering can raise them. Those figures are of the mean over directions. In the worst one, half of the heat is carried by modes that hold 0.54% of the heat capacity, and the carriers' velocities have a median component that way of 2.1 km/s, and their lifetimes a median of 0.74 ps. In the best, those are 0.10%, 1.6 km/s and 2.4 ps.", "By frequency, in steps of 50 cm⁻¹ from zero, the shares of the heat are 67, 9, 7, 5, 8 and 2%, with 3% above 300. By branch, counted from the lowest at each wavevector, the first 6 carry 23, 15, 32, 1, 2 and 2%, and the other 48 together 25%.", "These are the 8 modes with the largest shares of the heat on this mesh of 441 wavevectors, each with its number of equivalent wavevectors, its frequency, speed and lifetime, and their joint share: branch 3 at q = (0, 1/9, 0), ×2, 33 cm⁻¹, 4.4 km/s, 4.7 ps, 7.2%; branch 3 at q = (1/7, 0, −1/7), ×2, 30 cm⁻¹, 3.2 km/s, 5.0 ps, 4.7%; branch 3 at q = (1/7, 1/9, 0), ×4, 41 cm⁻¹, 3.6 km/s, 2.2 ps, 4.2%; branch 3 at q = (1/7, 1/9, −1/7), ×4, 42 cm⁻¹, 3.4 km/s, 2.5 ps, 4.2%; branch 3 at q = (1/7, 0, 0), ×2, 29 cm⁻¹, 3.5 km/s, 3.1 ps, 3.2%; branch 3 at q = (0, 0, 1/7), ×2, 29 cm⁻¹, 3.6 km/s, 2.7 ps, 3.2%; branch 1 at q = (1/7, 0, 0), ×2, 17 cm⁻¹, 2.4 km/s, 6.4 ps, 3.2%; branch 3 at q = (0, 1/9, 1/7), ×4, 42 cm⁻¹, 3.6 km/s, 1.4 ps, 2.6%. The modes nearest Γ also stand for the longer waves that the mesh misses, so their shares, and those of the lowest frequencies, depend on the mesh. The four-phonon rates are sampled at random, so the lifetime and share of a mode that is scattered mostly that way can be far off.", "It would be 38% higher without four-phonon scattering, the same with one isotope of each element, and the same by relaxation times. Tunnelling between modes gives 89% of it, or 1.7 W/(m K), which is left out of the shares of the heat above. In grains of 100 nm, whose walls scatter every phonon, it is 1.83 W/(m K), or 99% as much. That includes 1.7 W/(m K) of tunnelling, which was calculated again with the walls' scattering added to the modes' widths. Of the heat in those grains, tunnelling aside, half is carried below 41 cm⁻¹ and nine tenths below 210, and the lowest three branches carry 68%. With tunnelling, the conductivity within such a grain is 2.41 W/(m K) along a, 0.72 along b and 2.71 along c. Tunnelling isn't calculated again for the mean values without four-phonon scattering and with one isotope of each element, but is held at 1.7 W/(m K).", "By the fitted force constants, the lowest optical mode at Γ is 55 cm⁻¹, with 90% of its kinetic energy on Cs; and the lowest mode of the waves that double the cell, at q = (0, 0, 1/2), is 42 cm⁻¹, moving the atoms mostly along a, with 90% of its kinetic energy on Cs. A mode can be low because its atoms are heavy, so these shares needn't show which atom is held most loosely.", "At 600 K its phonons are strongly damped. Heat then also shifts their frequencies, which is left out, and can change the value by a third or more. The widths and the four-phonon share may be too high, and the conductivity too low, since the crystal has stiff bonds, with phonons up to 3821 cm⁻¹, and where such bonds swing, as in a molecular ion, this method can overstate four-phonon scattering. Hydrogen's zero-point motion is large, and its effect on the force constants is left out. In our test, r²SCAN gave LiH 1.5 times its measured conductivity, and NaH 3 times a pressed pellet's.", "A separate calculation of its harmonic spectrum, by frozen waves, found no imaginary mode at its own wavevectors.", "The remaining notes are on the crystal's structure and ground state.", "Learned potentials relaxed some other structures of this formula and put them higher, and DFT didn't calculate them, so one may still be lower."]}, "run_times": {"this_property": ["Drawing of randomly displaced supercells: 2 s on 4 vCPUs (Intel Xeon).", "r²SCAN single point, 54 runs: from 7 s (72 atoms, 6 k-points) to 14 s (54 atoms, 18 k-points) on 16 vCPUs (AMD EPYC), summing to 9.0 min.", "r²SCAN single point, 28 runs: from 9 s (54 atoms, 4 k-points) to 21 s (54 atoms, 2×2×2 k-mesh) on 4 vCPUs (AMD EPYC), summing to 6.5 min.", "r²SCAN DFPT permittivity and Born charges with their ground state (18 atoms, 54 k-points, further k-points of its own for the field's response): 11 s on 16 vCPUs (AMD EPYC).", "phono3py and FourPhonon, phonon Boltzmann transport with three-phonon scattering and randomly sampled four-phonon processes, after a fit of force constants to given forces (18 atoms, 441 three-phonon q-points): 6.6 min on 16 vCPUs (AMD EPYC).", "Together these used 4.6 vCPU-hours."]}}